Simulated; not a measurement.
{"formula": "Li2PdF4", "space_group": "P2_1/c", "property": "band gap", "method": {"name": "HSE06, without phonons or spin–orbit coupling, but for the values that name the coupling", "program": "dft", "known_error": "We have no test on such crystals, and in our tests on nine compounds of Pd, Pt or Ir without moments, none an oxide, fluoride or chloride, HSE06 missed the measured gap by 0.3 eV on average, either way."}, "notes": ["If this gap lies between the filled and the empty d levels of Pd, excitations within that shell can absorb light far below it.", "HSE06's band edges were sought on its k-mesh, at points where the ground state's bands lie at or near their edges, and where its own levels pointed to a narrower gap. So a place that symmetry doesn't fix is usually taken from those bands, and is only rough.", "Coordinates of k are in the reciprocal axes of the conventional cell."], "values": {"band_gap_eV": 2.96, "gap_type": "indirect", "valence_top_at": "zone-boundary point k = (0.5, 0, 0)", "conduction_bottom_at": "near k = (0.5, 0.45, 0)", "least_direct_gap_eV": 2.99, "least_direct_gap_at": "near k = (0.5, 0.4, 0)", "band_gap_with_spin_orbit_eV": 2.95}, "structure": {"cell": {"a": 3.044, "b": 5.221, "c": 9.439, "beta": 94.66}, "sites": [["Li", "4e", 0.242, 0.0223, 0.3509], ["Pd", "2a", 0, 0, 0], ["F", "4e", 0.1932, 0.687, 0.6779], ["F", "4e", 0.2441, 0.1691, 0.5715]], "relaxed_in": "r²SCAN", "starting_structure": "a calculated one from the Open Quantum Materials Database"}, "ground_state": {"method": "r²SCAN", "program": "dft", "energy_above_hull_meV_per_atom": 28, "band_gap_eV": 1.08, "magnetic_order": "none"}, "notes_on_the_results": {"notes": ["The gap with spin–orbit coupling is HSE06's, less the 0.01 eV that the coupling takes from the gap in r²SCAN on this structure."]}, "run_times": {"this_property": ["HSE06 single point with band energies (14 atoms, 135 k-points, bands at 9 k-points): 23 s on 16 vCPUs (Intel Xeon).", "r²SCAN+SOC single point with band energies (14 atoms, 72 k-points, with a search for the band edges over many further k-points): 21 s on 16 vCPUs (Intel Xeon).", "Together these used 12 vCPU-minutes.", "Of these, the runs added for a study of the band edges with spin–orbit coupling (methods run: r²SCAN+SOC) used 5.6 vCPU-minutes.", "A calculation may also rest on runs that weren't added for it."]}}